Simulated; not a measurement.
{"material": "amorphous ZrO₂", "defect": "Pb in place of Zr", "method": "These results are calculated by density functional theory, in the hybrid HSE06 unless a key names another functional. The film is modelled by 6 periodic cells, with no surface, which were chosen from 12 for a low energy and a wide gap. First the learned potential PET-MAD-S 1.6 quenched them from the melt at about 70 K/ps, with springs to keep hot anions from pairing. r²SCAN then aged each by keeping whichever of over 100 local disturbances lowered it, and r²SCAN+rVV10 relaxed it to zero stress. Plain r²SCAN then relaxed its atoms once more. Each site is a random Zr atom of a cell. The film only relaxes about the defect, and isn't melted or annealed with it, so an impurity that was there during growth may be bonded otherwise. Our plane-wave PAW DFT code relaxed each charge at fixed volume and spin, first in r²SCAN (500 eV) from distorted starts and from the neighbouring charges' structures, and then in HSE06 (450 eV) from the best of those, at Γ. Spin–orbit coupling and zero-point motion are left out. Charged cells have Kumagai and Oba's correction, and vertical levels that of Gake et al., both in our own code, with the film's dielectric constants from perturbation theory in r²SCAN, at Γ in one to three of its cells.", "known_error": "In our tests, mostly on vacancies, H and main-group guests in oxides and nitrides, a site's thermodynamic level in HSE06 moved by 0.05 eV in VASP at the same structures (root mean square), by 0.2 in a cell four times as large, and by 0.2 with 60% more starts, which moved a mean of six sites by 0.1. Most hardly moved, and a few by 1 eV or more. Those starts moved HSE06's vertical levels by 0.4 eV, and formation energies in both HSE06 and r²SCAN by 0.2, apart from two sites in Si₃N₄. Where we compared them, HSE06's gaps of such cells lay from about 1.5 eV under measured ones (SiO₂ and AlN) to about 1 over (Nb₂O₅), so whether a level near an edge is in a real film's gap isn't settled.", "check_against_measurements": "In HSE06, eleven vertical levels in amorphous oxides were 0.9 eV from measured absorption, photoemission and detrapping energies (root mean square), which misses our bar of 0.6, though an absorption also has the attraction that these leave out. The error in a change was 1.2 eV, against 2.1 for predicting none. HSE06's thermodynamic levels in two silicate glasses failed against redox potentials in melts: under 80% of pairs were in order, and changes were worse than predicting none. A melt compensates each charge and these cells don't, and the errors follow the defect's charge, by about 1 eV for each unit.", "definitions": "A level is the Fermi level at which two relaxed charges are equal in energy, whatever barrier lies between them. A vertical level keeps the atoms of its first charge, and has no attraction between electron and hole. Each method's edges are its own highest filled and lowest empty levels of the same cell with nothing added. They can be tail states, and they and the film's own traps can lie on the miscoordinated atoms that a fast quench leaves. U is the level at which a charge gains an electron less that at which it loses one. It is given only at sites where every carrier is on or beside the defect, and the spin on the Pb changes in both steps with no bond between anions made or broken, so its mean needn't be the difference of the mean levels. A carrier counts as spread if under about half of it lies in a sphere of 15 atoms' volume. So small a cell can't hold a shallow, hydrogen-like state. A state with no unpaired electron is spin-restricted. Each method has its own state of each charge, which is the lowest that it found, except that one with a spread carrier has to be 0.7 eV lower to count, and one with a carrier trapped elsewhere 0.5 eV. Charges that weren't tried can be lower, as the film itself can trap further carriers. A bond is any contact within 0.45 Å of the covalent radii's sum that no third atom bridges at over 80°. Formation energies have the Fermi level at the method's own valence edge, and exchange atoms with fcc Pb and ω-Zr. They leave out what the glass itself gained, where undoing the defect shows a gain. If the Pb held all the change, its formal valence would be the charge plus 4. An atom's spin or share is that in its Voronoi cell.", "charges_tried": ["+1", "0", "−1", "−2"], "site": "6 of 6", "place_angstrom": [10.83, 6.56, 8.28], "bonds_of_the_Zr_that_was_there_in_r2scan": "O at 2.04, O at 2.07, O at 2.07, O at 2.07, O at 2.08, O at 2.14 Å", "the_host_cells_atoms_by_number_of_bonds_in_r2scan": {"O": {"2": 3, "3": 46, "4": 23}, "Zr": {"5": 1, "6": 15, "7": 19, "8": 1}}, "structure_before_relaxing_made_from_the_r2scan_host": {"lattice_angstrom": [[10.994, 0.081, 0.074], [0.081, 10.905, 0.126], [0.074, 0.126, 11.398]], "positions_angstrom": {"O1": [4.86, 6.27, 2.72], "O2": [1.33, 9.78, 9.16], "O3": [1.56, 4.63, 2.19], "O4": [8.63, 9.08, 5.44], "O5": [1.15, 8.59, 0.86], "O6": [3.17, 3.55, 7.18], "O7": [1.29, 1.63, 1.76], "O8": [3.25, 0.79, 4.55], "O9": [8.78, 1.88, 11.35], "O10": [1.94, 6.89, 8.3], "O11": [4.23, 0.2, 7.14], "O12": [4.74, 4.0, 4.58], "O13": [1.36, 8.25, 5.72], "O14": [10.68, 7.02, 3.38], "O15": [9.12, 9.49, 0.29], "O16": [6.85, 5.17, 5.95], "O17": [9.93, 2.84, 2.06], "O18": [4.96, 5.86, 8.53], "O19": [7.55, 9.6, 9.31], "O20": [2.74, 5.62, 5.71], "O21": [7.05, 10.8, 6.62], "O22": [7.15, 7.21, 10.56], "O23": [6.08, 8.7, 4.34], "O24": [2.41, 1.27, 8.63], "O25": [8.53, 10.79, 3.04], "O26": [8.61, 3.41, 7.22], "O27": [5.68, 0.13, 3.44], "O28": [7.58, 5.42, 1.07], "O29": [0.25, 1.06, 4.26], "O30": [7.29, 3.99, 10.38], "O31": [9.87, 10.48, 9.27], "O32": [3.7, 9.11, 5.3], "O33": [3.99, 8.4, 8.26], "O34": [10.1, 6.32, 1.08], "O35": [4.88, 6.81, 5.82], "O36": [9.74, 4.17, 11.08], "O37": [2.22, 6.03, 0.09], "O38": [5.79, 3.35, 7.77], "O39": [5.4, 1.76, 5.48], "O40": [8.26, 4.4, 3.23], "O41": [3.13, 10.69, 11.05], "O42": [10.56, 3.95, 4.82], "O43": [4.65, 7.76, 10.76], "O44": [3.84, 3.52, 2.21], "O45": [0.65, 4.57, 8.17], "O46": [1.56, 3.14, 10.99], "O47": [7.77, 1.54, 8.84], "O48": [0.28, 0.12, 0.01], "O49": [0.97, 2.34, 6.91], "O50": [8.19, 2.13, 5.07], "O51": [9.76, 0.25, 6.69], "O52": [10.43, 7.45, 10.1], "O53": [6.68, 10.76, 0.66], "O54": [9.17, 5.47, 8.89], "O55": [4.88, 5.27, 11.4], "O56": [10.93, 6.08, 6.26], "O57": [7.51, 7.74, 2.2], "O58": [3.2, 4.48, 9.71], "O59": [2.13, 3.36, 4.54], "O60": [9.99, 8.19, 7.39], "O61": [2.49, 6.91, 3.2], "O62": [8.65, 6.5, 4.8], "O63": [4.62, 2.54, 10.69], "O64": [10.85, 9.64, 4.29], "O65": [10.77, 2.22, 9.39], "O66": [2.59, 9.57, 2.97], "O67": [6.43, 2.47, 2.07], "O68": [5.2, 10.3, 9.78], "O69": [3.85, 0.82, 1.68], "O70": [1.78, 10.8, 6.7], "O71": [5.13, 8.7, 1.71], "O72": [6.96, 8.06, 7.41], "Zr73": [1.81, 3.17, 8.94], "Zr74": [4.86, 4.76, 6.45], "Zr75": [8.81, 6.31, 2.68], "Zr76": [0.59, 2.77, 3.28], "Zr77": [10.78, 2.15, 0.3], "Zr78": [8.27, 11.0, 10.63], "Zr79": [2.06, 10.68, 1.35], "Zr80": [8.59, 9.63, 7.56], "Zr81": [4.85, 0.69, 11.36], "Zr82": [5.99, 8.37, 9.26], "Zr83": [1.09, 4.3, 6.12], "Zr84": [8.92, 3.3, 9.26], "Zr85": [1.01, 6.73, 1.73], "Zr86": [5.31, 10.55, 5.5], "Zr87": [2.97, 1.64, 6.38], "Zr88": [1.74, 10.13, 4.79], "Zr89": [9.38, 0.24, 4.6], "Zr90": [4.16, 8.17, 3.35], "Zr91": [8.58, 4.17, 5.24], "Zr92": [4.9, 2.08, 3.3], "Zr93": [6.91, 7.29, 5.61], "Zr94": [7.09, 1.93, 6.89], "Zr95": [8.93, 6.11, 10.81], "Zr96": [6.99, 9.75, 2.47], "Zr97": [0.28, 0.51, 7.99], "Zr98": [10.95, 9.33, 10.79], "Zr99": [10.35, 7.87, 5.25], "Zr100": [8.01, 3.36, 1.32], "Zr101": [3.33, 10.3, 8.94], "Zr102": [2.94, 4.11, 0.49], "Zr103": [3.01, 7.53, 6.56], "Zr104": [3.26, 4.99, 3.58], "Zr105": [5.44, 4.09, 9.67], "Zr106": [3.37, 6.56, 9.74], "Zr107": [5.81, 6.78, 0.9], "Pb108": [10.83, 6.56, 8.28]}}, "gap_in_hse06_ev": 5.24, "gap_in_r2scan_ev": 4.07, "levels": [{"charges": "+1/0", "above_valence_edge_in_hse06_ev": 0.97, "below_conduction_edge_in_hse06_ev": 4.27, "above_valence_edge_in_r2scan_ev": 0.3, "notes_on_hse06": ["Here a carrier lies mainly on the film's atoms beyond the defect's first neighbours at charge +1, in a trap that the film has anyway or that the defect made."]}, {"charges": "0/−1", "above_valence_edge_in_hse06_ev": 3.47, "below_conduction_edge_in_hse06_ev": 1.77, "above_valence_edge_in_r2scan_ev": 2.65}, {"charges": "−1/−2", "above_valence_edge_in_hse06_ev": 2.76, "below_conduction_edge_in_hse06_ev": 2.48, "above_valence_edge_in_r2scan_ev": 1.78}, {"charges": "0/−2", "above_valence_edge_in_hse06_ev": 3.12, "below_conduction_edge_in_hse06_ev": 2.12, "above_valence_edge_in_r2scan_ev": 2.21}], "vertical_levels": [{"from_charge": "0", "to_charge": "−1", "above_valence_edge_in_hse06_ev": 4.71, "below_conduction_edge_in_hse06_ev": 0.53}, {"from_charge": "−1", "to_charge": "0", "above_valence_edge_in_hse06_ev": 2.15, "below_conduction_edge_in_hse06_ev": 3.08}, {"from_charge": "−1", "to_charge": "−2", "above_valence_edge_in_hse06_ev": 4.02, "below_conduction_edge_in_hse06_ev": 1.22}, {"from_charge": "−2", "to_charge": "−1", "above_valence_edge_in_hse06_ev": 1.47, "below_conduction_edge_in_hse06_ev": 3.77}], "u_by_charge_in_hse06_ev": {"−1": -0.7}, "states_in_hse06": [{"charge": "+1", "unpaired_electrons": 1, "carriers": "some trapped elsewhere in the film", "lowest_of_the_charges_tried_at_fermi_levels": "below 0.97 eV", "formation_energy_in_r2scan_ev": 8.4, "correction_included_in_hse06_ev": 0.1, "bonds_of_the_added_Pb": "O at 2.07, O at 2.09, O at 2.10, O at 2.16, O at 2.18, O at 2.21 Å", "atoms_with_most_spin": [{"atom": "O50", "spin": 0.78, "from_the_added_atom_angstrom": 5.9, "bonds": "Zr at 2.15, Zr at 2.33, Zr at 2.51 Å"}, {"atom": "O26", "spin": 0.2, "from_the_added_atom_angstrom": 4.0, "bonds": "Zr at 2.12, Zr at 2.14, Zr at 2.18 Å"}], "other_minima": [{"uncorrected_energy_over_this_in_hse06_ev": 0.32, "unpaired_electrons": 1}, {"uncorrected_energy_over_this_in_hse06_ev": 0.84, "unpaired_electrons": 1, "carriers": "on or beside the defect"}], "unpaired_electrons_tried_in_either_method": [1], "starts": {"HSE06": 3, "r²SCAN": 10}, "largest_force_ev_per_angstrom": 0.025, "relaxed_positions_of_atoms_that_moved_over_0.15_angstrom": {"O29": [0.37, 0.96, 4.23], "O39": [5.54, 1.77, 5.4], "O40": [8.4, 4.48, 3.33], "O42": [10.62, 3.8, 4.8], "O50": [8.31, 2.26, 5.17], "O56": [10.55, 5.84, 6.2], "O62": [8.55, 6.65, 4.76], "O67": [6.51, 2.51, 2.2], "Zr89": [9.49, 0.13, 4.59], "Zr91": [8.78, 4.53, 5.36]}}, {"charge": "0", "unpaired_electrons": 0, "lowest_of_the_charges_tried_at_fermi_levels": "above 0.97 eV and below 3.12 eV", "formation_energy_in_r2scan_ev": 8.7, "bonds_of_the_added_Pb": "O at 2.08, O at 2.09, O at 2.11, O at 2.12, O at 2.17, O at 2.18 Å", "unpaired_electrons_tried_in_either_method": [0], "starts": {"HSE06": 1, "r²SCAN": 9}, "largest_force_ev_per_angstrom": 0.025}, {"charge": "−1", "unpaired_electrons": 1, "carriers": "on or beside the defect", "formation_energy_in_r2scan_ev": 11.35, "correction_included_in_hse06_ev": 0.06, "bonds_of_the_added_Pb": "O at 2.16, O at 2.21, O at 2.25, O at 2.25, O at 2.31, O at 2.33 Å", "atoms_with_most_spin": [{"atom": "Pb108", "spin": 0.32}, {"atom": "O52", "spin": 0.14, "from_the_added_atom_angstrom": 2.2, "bonds": "Zr at 2.03, Zr at 2.06, Pb at 2.25 Å"}, {"atom": "O60", "spin": 0.1, "from_the_added_atom_angstrom": 2.2, "bonds": "Zr at 1.97, Zr at 2.15, Pb at 2.16 Å"}], "unpaired_electrons_tried_in_either_method": [1], "starts": {"HSE06": 2, "r²SCAN": 16}, "largest_force_ev_per_angstrom": 0.034, "relaxed_positions_of_atoms_that_moved_over_0.15_angstrom": {"O10": [2.16, 6.8, 8.25], "O52": [10.23, 7.56, 10.3], "O54": [8.98, 5.4, 8.97]}}, {"charge": "−2", "unpaired_electrons": 0, "carriers": "on or beside the defect", "lowest_of_the_charges_tried_at_fermi_levels": "above 3.12 eV", "formation_energy_in_r2scan_ev": 13.12, "correction_included_in_hse06_ev": 0.26, "bonds_of_the_added_Pb": "O at 2.28, O at 2.31, O at 2.31, O at 2.41, O at 2.49 Å", "other_minima": [{"uncorrected_energy_over_this_in_hse06_ev": 0.05, "unpaired_electrons": 0}], "unpaired_electrons_tried_in_either_method": [0, 2], "starts": {"HSE06": 2, "r²SCAN": 20}, "largest_force_ev_per_angstrom": 0.021, "relaxed_positions_of_atoms_that_moved_over_0.15_angstrom": {"O4": [8.36, 8.78, 5.51], "O6": [3.28, 3.44, 7.14], "O7": [1.61, 2.02, 1.34], "O8": [3.32, 0.63, 4.64], "O10": [2.21, 6.75, 8.27], "O11": [4.19, 0.06, 7.2], "O13": [1.33, 8.02, 5.62], "O14": [10.63, 7.25, 3.3], "O15": [9.1, 9.67, 0.34], "O17": [10.01, 2.64, 1.98], "O18": [5.1, 5.81, 8.67], "O20": [2.63, 5.53, 5.62], "O25": [8.6, 10.84, 3.32], "O29": [0.69, 0.79, 3.55], "O30": [7.18, 3.73, 10.6], "O34": [10.16, 6.14, 1.13], "O35": [4.86, 6.68, 5.96], "O40": [8.56, 4.4, 3.19], "O41": [3.12, 10.69, 11.2], "O42": [10.54, 3.09, 4.76], "O45": [0.76, 4.47, 7.92], "O46": [1.33, 3.5, 10.77], "O48": [0.3, 0.17, 0.16], "O49": [1.04, 2.21, 6.83], "O51": [9.64, 0.43, 6.58], "O52": [10.21, 7.59, 10.3], "O54": [8.82, 5.34, 9.04], "O56": [10.5, 5.5, 5.77], "O60": [10.13, 8.55, 7.24], "O62": [8.54, 6.5, 4.69], "O63": [4.5, 2.51, 10.84], "O64": [10.7, 9.8, 4.69], "O69": [3.88, 0.83, 1.83], "Zr76": [0.78, 2.79, 3.04], "Zr77": [10.8, 2.21, 0.13], "Zr79": [2.04, 10.85, 1.49], "Zr80": [8.52, 9.66, 7.42], "Zr83": [1.02, 4.1, 5.97], "Zr89": [9.67, 0.82, 4.51], "Zr91": [8.78, 4.31, 5.28], "Zr96": [7.1, 9.82, 2.55]}}]}